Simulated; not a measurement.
{"formula": "Y2MnScS6", "space_group": "P2_1/c", "property": "orbital make-up of the electronic states", "method": {"name": "r²SCAN, with Löwdin's projections of the states", "program": "our DFT code", "known_error": "In our tests on 61 crystals, our DFT code and VASP agreed within 0.05 eV on a centre and 1 point on a share nine times in ten, but another choice of orbitals often changes a share by 10 to 60% of itself, and typically moves a centre by 0.1 eV, or by 0.3 for an early metal's d and 0.7 for a metal's p."}, "notes": ["Our DFT code projects the states on free atoms' orbitals, made orthogonal by Löwdin's method, and our own script averages over energy, so counts and shares are approximate.", "A shell's centre is the mean energy of the middle 80% of its filled states, over all its element's atoms, and its marks are the means around their 10% and 90% points. Its count includes its share of the bonds, so a formally empty shell has one too.", "The shares of the highest filled and the lowest empty state are means over any states that are degenerate with them. Those within 0.3 eV can differ, since a flatter band nearby can outweigh that state.", "The rest of the states lies in shells that aren't named, such as most elements' outer s, or in no orbital, as between the atoms. Most metals' empty p shells aren't projected on, so their neighbours' counts and shares take in part of that weight.", "The d shells of Y and Sc are wide enough to take in part of the neighbours' states, so their weight in the filled states can be too high.", "The remaining notes are on the crystal's structure and ground state.", "r²SCAN can choose the wrong magnetic order, or give one to a crystal that really has none."], "caution": "The crystal's structure or ground state is in some doubt; see the notes after the results.", "values": {"filled_shells": {"Y 4d": {"electrons_per_atom": 1.7, "centre_eV": null, "lower_mark_eV": null, "upper_mark_eV": -1.2}, "Mn 3d": {"electrons_per_atom": 5.3, "centre_eV": -3.17, "lower_mark_eV": -4.5, "upper_mark_eV": -1.1}, "Sc 3d": {"electrons_per_atom": 1.6, "centre_eV": null, "lower_mark_eV": null, "upper_mark_eV": -1.0}, "S 3p": {"electrons_per_atom": 4.8, "centre_eV": -2.52, "lower_mark_eV": -4.4, "upper_mark_eV": -0.9}}, "shares_within_0.3_eV_of_the_valence_band_top_percent": {"S 3p": 60, "Mn 3d": 26, "Y 4d": 5, "Sc 3d": 4, "the rest": 5}, "shares_within_0.3_eV_of_the_conduction_band_bottom_percent": {"S 3p": 50, "Mn 3d": 32, "Sc 3d": 8, "Y 4d": 4, "the rest": 6}, "shares_of_the_highest_filled_state_percent": {"S 3p": 65, "Mn 3d": 23, "Y 4d": 4, "Sc 3d": 3, "the rest": 4}, "shares_of_the_lowest_empty_state_percent": {"S 3p": 45, "Mn 3d": 33, "Sc 3d": 12, "Y 4d": 4, "the rest": 7}}, "structure": {"cell": {"a": 6.301, "b": 7.052, "c": 11.114, "beta": 124.51}, "sites": [["Y", "4e", 0.2082, 0.1074, 0.749], ["Mn", "2a", 0, 0, 0], ["Sc", "2d", 0.5, 0, 0.5], ["S", "4e", 0.1062, 0.179, 0.4318], ["S", "4e", 0.2554, 0.6745, 0.4398], ["S", "4e", 0.3774, 0.0398, 0.2391]], "relaxed_in": "r²SCAN", "starting_structure": "a calculated one from the Alexandria database"}, "ground_state": {"method": "r²SCAN", "program": "our DFT code", "energy_above_hull_meV_per_atom": 36, "magnetic_order": "antiferromagnetic"}, "notes_on_the_results": {"notes": ["Part of Y 4d lies far down, among the s bands, which pull its lower mark down to −12.1 eV, and can pull its centre too, which comes out at −3.81 eV, so neither is given as a value.", "Part of Sc 3d lies far down, among the s bands, which pull its lower mark down to −9.4 eV, and can pull its centre too, which comes out at −3.01 eV, so neither is given as a value.", "Energies are from the valence-band top, and states are counted down to −12 eV, or −17 for Y 4d, Sc 3d and S 3p. A shell may have gaps between its marks, so its centre is a mean and needn't be a level. Weight in a distant band can pull a mark far out, and the centre too.", "The remaining notes are on the crystal's structure and ground state.", "In rougher runs, whose k-points may differ, another magnetic order has nearly the lowest one's energy, and a gap in r²SCAN that is about 0.4 eV narrower.", "Without a U, the gap in r²SCAN of a compound with moments on an open d shell can be several times too narrow."]}, "run_times": {"this_property": ["Our DFT code, r²SCAN single point with density of states (40 atoms, 45 k-points, 225-point k-mesh for the density of states, spin-polarised): 7.0 min on 16 vCPUs (AMD EPYC)."]}}